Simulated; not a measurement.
{"material": "amorphous HfO₂ on monolayer MoS₂", "family": "amorphous insulators on monolayer channels", "design": {"channel": "MoS2", "host": "Hf", "guest": null, "share": 0.2, "nitrogen": 0}, "what": "one periodic stack of amorphous HfO₂ and monolayer MoS₂, with two interfaces", "formula": "Hf37Mo12H8O78S24", "method": "A stack is periodic, with one perfect trigonal prismatic sheet of 12 formula units between the two faces of a film of the insulator. The film was melted and quenched alone by the learned potential PET-MAD, with every mass set to 25 u, and four hydrogens on each face, which extra anions balance (two H₂O in an oxide). Restraints kept it within 21 Å, the anions apart, and each hydrogen on an anion near its face. That potential, with D3's dispersion, laid the sheet on the film and set the stack's height. Then r²SCAN+rVV10 relaxed its atoms for up to about eight steps at Γ, and r²SCAN at one other k-point lined up the sheet and the film's middle by the potentials at their atoms. The insulator's edges are medians over 6 cells of the glass alone, which PET-MAD quenched and r²SCAN relaxed. They are from PBE0 with 1/ε∞ of exact exchange, in one snapshot of PET-MAD's zero-point and 300 K vibrations. The sheet is cut from the 2H crystal, as r²SCAN+rVV10 relaxes that. Its edges are the free sheet's in HSE06, each moved as spin–orbit coupling moves r²SCAN's. The code is our DFT code, but for the crystal, the spin–orbit shifts and the glass's ε∞, which are VASP's.", "check_against_measurements": {"summary": "This method failed its check, against 20 barriers for holes by photoemission on MoS₂ and WS₂ of one or more layers. A change of insulator was 1.31 eV off (root mean square), where 0.5 was allowed and predicting no change gives 1.28. The values were 1.0 eV off, and the worst, one each of TiO₂ and ZnO, 2.5 eV. Three changes of channel on silica were 0.95 eV off, against 0.57. Six conduction edges by internal photoemission were from 0.4 eV too low to 1.4 eV too high. These figures are from before hydrogen was tethered to the anions in the melt. The channel's gap, which the barrier for electrons subtracts, is unchecked, as are the density, the permittivity and the bonds.", "properties": {}}, "caveats": ["The barriers rest on the dipoles of the film's faces, which the potential and the assumed amount of hydrogen set, and the standard errors leave that out. The potential feels no long-range field, and nothing keeps a film unpolarised. So a stack's barriers are for the film's middle, between faces whose own can differ by 2 eV. An insulator that is grown on a sheet may meet it quite differently, and its screening of the sheet's gap isn't included.", "A stack has a gap if r²SCAN gives it over 0.3 eV at its one k-point. The others are averaged in, and the mean is unsound if they are the majority.", "By our own rule, a cell is partly crystallised if its cations' strongest Bragg peak is over half a perfect crystal's. Glassy ones have 0.15 to 0.4 of it, and some lie between.", "The hybrid's gaps of these glasses can miss those of real films by about 2 eV either way. Silica's is 9.9 eV against a measured 8.9 (Afanas'ev and Stesmans, 2000).", "The quick quench leaves defects in some films, such as molecules of water, or silicon with under four anions."], "against_photoemission": "In this design's estimate for four sheets, against channels of more than one layer, the barrier for holes is 0.36 eV above the median of 2 series of measurements (whose values span 0.2 eV).", "this_stack": {"electron_barrier_ev": 2.347, "hole_barrier_ev": 1.796, "r2scan_gap_at_one_k_point_ev": 2.138}, "mean_of_all_stacks": {"electron_barrier_ev": 2.431, "hole_barrier_ev": 1.713, "percent_with_a_gap": 100.0}, "partly_crystallised": false, "strongest_bragg_peak_of_the_cations": 0.293, "closest_pair_across_without_hydrogen": {"atoms": "S–O", "angstrom": 3.03}, "hydrogens_on_no_anion": 0, "quench_ps": 14.4, "structure_from_learned_potential": {"lattice_angstrom": [[11.0, 0.0, 0.0], [-5.5, 9.526, 0.0], [0.0, 0.0, 26.019]], "sites_fractional": [["Mo", 0.168, 0.6693, 0.0596], ["S", 0.8353, 0.3353, 0.9997], ["S", 0.8352, 0.337, 0.1193], ["Mo", 0.335, 0.0021, 0.0599], ["S", 0.0023, 0.6698, 0.9995], ["S", 0.0011, 0.6696, 0.1189], ["Mo", 0.1678, 0.1695, 0.0603], ["S", 0.835, 0.8363, 0.9997], ["S", 0.8355, 0.8363, 0.1192], ["Mo", 0.3345, 0.5039, 0.0609], ["S", 0.0019, 0.1696, 0.0002], ["S", 0.0007, 0.1693, 0.1197], ["Mo", 0.5019, 0.8361, 0.0598], ["S", 0.169, 0.5028, 0.0004], ["S", 0.167, 0.5035, 0.1199], ["Mo", 0.5023, 0.3366, 0.0598], ["S", 0.169, 0.0038, 0.0002], ["S", 0.1676, 0.0016, 0.1195], ["Mo", 0.6686, 0.6694, 0.0596], ["S", 0.3337, 0.3379, 0.0016], ["S", 0.3356, 0.3368, 0.1201], ["Mo", 0.8348, 0.0025, 0.0596], ["S", 0.5006, 0.6689, 0.0004], ["S", 0.503, 0.6709, 0.1199], ["Mo", 0.6694, 0.1693, 0.0598], ["S", 0.3355, 0.8361, 0.0001], ["S", 0.3349, 0.8357, 0.1195], ["Mo", 0.8356, 0.5026, 0.059], ["S", 0.5025, 0.1691, 0.0006], ["S", 0.5024, 0.1697, 0.1194], ["Mo", 0.0015, 0.8357, 0.0593], ["S", 0.6677, 0.5023, 0.9996], ["S", 0.6706, 0.5035, 0.1187], ["Mo", 0.0016, 0.3364, 0.0599], ["S", 0.6685, 0.0024, 0.0001], ["S", 0.6688, 0.0027, 0.1194], ["O", 0.9067, 0.5592, 0.333], ["O", 0.6498, 0.0572, 0.4201], ["O", 0.4976, 0.8796, 0.5992], ["O", 0.6748, 0.8231, 0.5344], ["O", 0.3625, 0.1266, 0.5093], ["Hf", 0.3632, 0.2847, 0.8324], ["Hf", 0.1269, 0.5794, 0.6179], ["O", 0.1962, 0.0883, 0.8043], ["Hf", 0.6772, 0.0746, 0.5995], ["Hf", 0.2623, 0.4873, 0.7226], ["O", 0.7311, 0.6596, 0.7151], ["O", 0.7363, 0.3512, 0.4053], ["Hf", 0.6284, 0.2104, 0.4566], ["O", 0.245, 0.6455, 0.689], ["Hf", 0.0294, 0.6842, 0.3879], ["O", 0.8413, 0.3111, 0.485], ["O", 0.5878, 0.521, 0.2278], ["Hf", 0.0383, 0.1034, 0.7703], ["O", 0.2112, 0.9607, 0.5855], ["O", 0.1851, 0.8761, 0.3749], ["O", 0.1326, 0.3687, 0.6568], ["O", 0.7758, 0.989, 0.6443], ["O", 0.8306, 0.7502, 0.2879], ["O", 0.1997, 0.3164, 0.7716], ["Hf", 0.1987, 0.6547, 0.4894], ["O", 0.5966, 0.9216, 0.7299], ["Hf", 0.7427, 0.0632, 0.7839], ["O", 0.4523, 0.1841, 0.411], ["O", 0.0218, 0.4927, 0.5472], ["Hf", 0.4629, 0.3553, 0.5184], ["O", 0.3013, 0.8803, 0.4755], ["Hf", 0.7592, 0.7976, 0.3493], ["O", 0.3091, 0.3873, 0.369], ["Hf", 0.1013, 0.3983, 0.8249], ["O", 0.0304, 0.4729, 0.8755], ["O", 0.9005, 0.1961, 0.5796], ["O", 0.8384, 0.0386, 0.4738], ["O", 0.8215, 0.5841, 0.5893], ["Hf", 0.1246, 0.9447, 0.6577], ["O", 0.449, 0.1435, 0.8216], ["O", 0.8084, 0.68, 0.5035], ["O", 0.9454, 0.1836, 0.819], ["Hf", 0.864, 0.1364, 0.3981], ["O", 0.2866, 0.5463, 0.5934], ["O", 0.9002, 0.7615, 0.4019], ["Hf", 0.3173, 0.0356, 0.7589], ["O", 0.4236, 0.7403, 0.4995], ["O", 0.6753, 0.4154, 0.6866], ["O", 0.1054, 0.0065, 0.4615], ["O", 0.3342, 0.0297, 0.6803], ["O", 0.4202, 0.2858, 0.9029], ["Hf", 0.4552, 0.7828, 0.7827], ["O", 0.1816, 0.467, 0.4808], ["O", 0.0541, 0.4546, 0.7538], ["O", 0.4409, 0.2473, 0.7322], ["O", 0.3866, 0.4322, 0.6818], ["O", 0.5962, 0.9175, 0.8297], ["O", 0.8051, 0.4175, 0.2536], ["O", 0.0724, 0.0779, 0.6978], ["Hf", 0.2972, 0.3667, 0.6099], ["O", 0.7153, 0.2273, 0.774], ["Hf", 0.9964, 0.2956, 0.5104], ["O", 0.0075, 0.6342, 0.4667], ["O", 0.315, 0.8483, 0.7733], ["O", 0.6379, 0.8672, 0.3175], ["O", 0.2409, 0.286, 0.5319], ["Hf", 0.4811, 0.699, 0.5709], ["Hf", 0.7941, 0.7593, 0.5749], ["O", 0.6976, 0.1977, 0.6615], ["Hf", 0.6937, 0.8199, 0.6966], ["O", 0.1832, 0.6203, 0.4055], ["O", 0.9151, 0.5706, 0.7386], ["Hf", 0.4906, 0.3916, 0.3783], ["O", 0.9792, 0.3432, 0.3644], ["O", 0.1156, 0.8773, 0.7358], ["Hf", 0.719, 0.5457, 0.2823], ["O", 0.0465, 0.2439, 0.4401], ["Hf", 0.514, 0.2186, 0.6587], ["O", 0.6488, 0.3567, 0.5147], ["Hf", 0.1606, 0.0749, 0.5384], ["Hf", 0.1241, 0.6925, 0.7349], ["Hf", 0.882, 0.8694, 0.4617], ["O", 0.231, 0.3485, 0.87], ["Hf", 0.6171, 0.9, 0.4714], ["Hf", 0.1667, 0.4255, 0.4011], ["Hf", 0.8508, 0.5169, 0.5184], ["O", 0.9073, 0.1942, 0.7188], ["O", 0.2262, 0.7393, 0.5638], ["O", 0.6068, 0.3514, 0.3219], ["Hf", 0.2734, 0.0095, 0.4304], ["O", 0.6277, 0.716, 0.6268], ["O", 0.285, 0.5859, 0.7972], ["O", 0.083, 0.729, 0.6582], ["O", 0.9354, 0.464, 0.6512], ["O", 0.495, 0.6537, 0.7339], ["O", 0.7587, 0.1444, 0.3266], ["O", 0.9078, 0.8192, 0.6441], ["O", 0.5001, 0.4388, 0.4511], ["O", 0.5124, 0.1129, 0.5958], ["O", 0.8357, 0.943, 0.7585], ["O", 0.484, 0.5143, 0.5602], ["O", 0.9032, 0.9967, 0.3734], ["O", 0.5135, 0.4577, 0.8034], ["Hf", 0.7927, 0.3451, 0.3332], ["Hf", 0.5505, 0.4767, 0.73], ["Hf", 0.3778, 0.9484, 0.5518], ["O", 0.1321, 0.1434, 0.6107], ["O", 0.6191, 0.5805, 0.3465], ["Hf", 0.8549, 0.6098, 0.6683], ["O", 0.5945, 0.0494, 0.5178], ["O", 0.4314, 0.2906, 0.6067], ["O", 0.9535, 0.9303, 0.5424], ["O", 0.6841, 0.7968, 0.4272], ["Hf", 0.8468, 0.347, 0.7175], ["Hf", 0.975, 0.1596, 0.6499], ["H", 0.752, 0.3515, 0.2268], ["H", 0.5051, 0.4427, 0.214], ["H", 0.5755, 0.8149, 0.29], ["H", 0.6924, 0.0455, 0.3176], ["H", 0.548, 0.1875, 0.8117], ["H", 0.4701, 0.2391, 0.9135], ["H", 0.2399, 0.3552, 0.9069], ["H", 0.9954, 0.4996, 0.9044]]}, "structure_after_r2scan": {"lattice_angstrom": [[11.0, 0.0, 0.0], [-5.5, 9.526, 0.0], [0.0, 0.0, 26.019]], "sites_fractional": [["Mo", 0.2271, 0.7537, 0.0591], ["S", 0.8939, 0.42, 0.9989], ["S", 0.8942, 0.4208, 0.1189], ["Mo", 0.3935, 0.0868, 0.0592], ["S", 0.0609, 0.7541, 0.9989], ["S", 0.06, 0.7532, 0.119], ["Mo", 0.2272, 0.2536, 0.0591], ["S", 0.8938, 0.9202, 0.999], ["S", 0.8935, 0.9202, 0.119], ["Mo", 0.3939, 0.5876, 0.0596], ["S", 0.0608, 0.2537, 0.9989], ["S", 0.0603, 0.2536, 0.119], ["Mo", 0.5606, 0.9204, 0.0592], ["S", 0.2277, 0.5873, 0.9991], ["S", 0.2266, 0.5871, 0.1192], ["Mo", 0.5608, 0.421, 0.0591], ["S", 0.2265, 0.0864, 0.9993], ["S", 0.2268, 0.0867, 0.1192], ["Mo", 0.7272, 0.7536, 0.0589], ["S", 0.3937, 0.4218, 0.9995], ["S", 0.3938, 0.4203, 0.1192], ["Mo", 0.8937, 0.0868, 0.059], ["S", 0.56, 0.7535, 0.9991], ["S", 0.5613, 0.7541, 0.1193], ["Mo", 0.7274, 0.2535, 0.0591], ["S", 0.394, 0.9205, 0.9991], ["S", 0.3937, 0.9201, 0.1192], ["Mo", 0.8939, 0.5872, 0.0586], ["S", 0.5609, 0.2535, 0.9996], ["S", 0.5607, 0.2541, 0.1192], ["Mo", 0.0602, 0.9202, 0.0592], ["S", 0.7269, 0.5869, 0.9987], ["S", 0.7285, 0.5877, 0.1187], ["Mo", 0.0608, 0.4205, 0.0589], ["S", 0.7269, 0.0867, 0.999], ["S", 0.7275, 0.087, 0.1192], ["O", 0.8885, 0.5331, 0.3329], ["O", 0.6264, 0.0273, 0.4207], ["O", 0.4752, 0.8511, 0.6005], ["O", 0.6555, 0.8032, 0.537], ["O", 0.3528, 0.1034, 0.5086], ["Hf", 0.3398, 0.2634, 0.8322], ["Hf", 0.1061, 0.5539, 0.617], ["O", 0.1771, 0.0657, 0.8041], ["Hf", 0.6576, 0.0463, 0.5987], ["Hf", 0.2432, 0.4624, 0.7221], ["O", 0.7132, 0.6348, 0.7166], ["O", 0.712, 0.3318, 0.4058], ["Hf", 0.612, 0.1843, 0.4569], ["O", 0.2247, 0.619, 0.6878], ["Hf", 0.0114, 0.6571, 0.3883], ["O", 0.8254, 0.2597, 0.4742], ["O", 0.5802, 0.4912, 0.2264], ["Hf", 0.0206, 0.0807, 0.7696], ["O", 0.1946, 0.9362, 0.585], ["O", 0.1675, 0.8471, 0.3744], ["O", 0.1142, 0.3419, 0.6566], ["O", 0.7591, 0.9617, 0.6432], ["O", 0.8133, 0.7273, 0.2884], ["O", 0.1855, 0.2951, 0.773], ["Hf", 0.1797, 0.6274, 0.4884], ["O", 0.5803, 0.8977, 0.7292], ["Hf", 0.7256, 0.0402, 0.7829], ["O", 0.4352, 0.1529, 0.4089], ["O", 0.9943, 0.4615, 0.5457], ["Hf", 0.4533, 0.3288, 0.5209], ["O", 0.2856, 0.8539, 0.4752], ["Hf", 0.7402, 0.7699, 0.3505], ["O", 0.2999, 0.3624, 0.3731], ["Hf", 0.0808, 0.3769, 0.8244], ["O", 0.0024, 0.4478, 0.8735], ["O", 0.8813, 0.1711, 0.5793], ["O", 0.8174, 0.0091, 0.4748], ["O", 0.8091, 0.5709, 0.5904], ["Hf", 0.1094, 0.9235, 0.6572], ["O", 0.4291, 0.1248, 0.8228], ["O", 0.7925, 0.664, 0.5047], ["O", 0.928, 0.1622, 0.8181], ["Hf", 0.8465, 0.1147, 0.4022], ["O", 0.2657, 0.5193, 0.593], ["O", 0.8826, 0.7339, 0.4016], ["Hf", 0.3006, 0.0146, 0.7593], ["O", 0.4039, 0.7145, 0.5014], ["O", 0.6591, 0.3921, 0.6865], ["O", 0.0927, 0.9789, 0.4613], ["O", 0.317, 0.0072, 0.6805], ["O", 0.3919, 0.2626, 0.9042], ["Hf", 0.4387, 0.7601, 0.7819], ["O", 0.1644, 0.4405, 0.4816], ["O", 0.035, 0.4256, 0.7525], ["O", 0.4251, 0.2242, 0.7321], ["O", 0.368, 0.407, 0.6817], ["O", 0.5789, 0.8949, 0.8289], ["O", 0.7907, 0.3887, 0.2548], ["O", 0.0598, 0.0589, 0.6976], ["Hf", 0.2809, 0.3414, 0.6098], ["O", 0.6969, 0.2033, 0.7729], ["Hf", 0.9786, 0.2682, 0.5104], ["O", 0.99, 0.6127, 0.4669], ["O", 0.3022, 0.8293, 0.7713], ["O", 0.6163, 0.8395, 0.3208], ["O", 0.2321, 0.2617, 0.5319], ["Hf", 0.4623, 0.6716, 0.5721], ["Hf", 0.781, 0.7472, 0.5759], ["O", 0.6816, 0.1726, 0.6608], ["Hf", 0.6779, 0.7951, 0.6968], ["O", 0.1665, 0.5934, 0.4066], ["O", 0.9011, 0.5483, 0.7387], ["Hf", 0.4811, 0.3623, 0.3796], ["O", 0.9624, 0.3196, 0.3679], ["O", 0.0998, 0.8559, 0.7357], ["Hf", 0.7073, 0.5218, 0.2832], ["O", 0.0367, 0.2136, 0.4414], ["Hf", 0.4992, 0.1929, 0.6586], ["O", 0.645, 0.3322, 0.5171], ["Hf", 0.1481, 0.0512, 0.5372], ["Hf", 0.1092, 0.6719, 0.7343], ["Hf", 0.8693, 0.8508, 0.46], ["O", 0.214, 0.3348, 0.8702], ["Hf", 0.5976, 0.8708, 0.4716], ["Hf", 0.152, 0.397, 0.4029], ["Hf", 0.8345, 0.5065, 0.5201], ["O", 0.8881, 0.1675, 0.7178], ["O", 0.201, 0.7109, 0.5633], ["O", 0.5911, 0.3235, 0.3209], ["Hf", 0.2583, 0.9808, 0.4291], ["O", 0.6098, 0.6899, 0.6278], ["O", 0.2622, 0.5659, 0.7959], ["O", 0.0653, 0.7068, 0.6583], ["O", 0.9164, 0.4407, 0.6509], ["O", 0.4758, 0.6276, 0.7341], ["O", 0.7449, 0.1192, 0.3297], ["O", 0.8903, 0.8009, 0.6466], ["O", 0.497, 0.4073, 0.453], ["O", 0.4931, 0.0851, 0.596], ["O", 0.8197, 0.9193, 0.7582], ["O", 0.4674, 0.489, 0.5607], ["O", 0.8804, 0.9663, 0.3795], ["O", 0.4952, 0.4329, 0.8037], ["Hf", 0.7759, 0.3195, 0.3345], ["Hf", 0.5316, 0.451, 0.7302], ["Hf", 0.3603, 0.9196, 0.5518], ["O", 0.116, 0.1183, 0.6099], ["O", 0.6074, 0.5531, 0.3475], ["Hf", 0.8371, 0.5885, 0.6694], ["O", 0.5772, 0.0221, 0.5189], ["O", 0.4183, 0.2677, 0.6074], ["O", 0.939, 0.9147, 0.5418], ["O", 0.6635, 0.7655, 0.4291], ["Hf", 0.8299, 0.3227, 0.7166], ["Hf", 0.9578, 0.1344, 0.6488], ["H", 0.7317, 0.3217, 0.2292], ["H", 0.4961, 0.4202, 0.2106], ["H", 0.5506, 0.7929, 0.2935], ["H", 0.6758, 0.0201, 0.3218], ["H", 0.5285, 0.1708, 0.8134], ["H", 0.4468, 0.2189, 0.9115], ["H", 0.2262, 0.3446, 0.907], ["H", 0.9548, 0.4647, 0.901]]}, "definitions": "The barrier for holes is the channel's valence edge less the insulator's, and that for electrons is the insulator's conduction edge less the channel's. By our own rule, the glass's valence edge passes over one filled level for every 20 anions, which in oxides usually puts it 0.2 to 0.7 eV under the highest, and with nitrogen can put it further. Its conduction edge passes over up to as many empty levels that are spread over fewer than ten atoms.", "run_times": ["r²SCAN and HSE06 on the channel in our DFT code, 2 runs (3 to 12 atoms): 8 to 30 s each on 16 vCPUs (AMD EPYC, Intel Xeon).", "melt, quench and vibrations of the glass with PET-MAD, 6 runs (99 atoms): 858 to 1,550 s each on 4 vCPUs (AMD EPYC, Intel Xeon).", "r²SCAN relaxation of the glass in our DFT code, 6 runs (99 atoms): 121 to 575 s each on 16 vCPUs (AMD EPYC, Intel Xeon).", "levels of the glass in our DFT code, once with HSE06 and twice with dielectric-dependent PBE0, 6 runs (99 atoms): 457 to 883 s each on 16 vCPUs (AMD EPYC, Intel Xeon).", "melt and quench of the film with PET-MAD, 16 runs (123 atoms): 1,897 to 2,821 s each on 4 vCPUs (AMD EPYC).", "relaxation of the sheet on the film with PET-MAD and D3, 16 runs (159 atoms): 453 to 829 s each on 4 vCPUs (AMD EPYC).", "r²SCAN+rVV10 relaxation of the stack in our DFT code, 16 runs (159 atoms): 71 to 207 s each on 16 vCPUs (AMD EPYC, Intel Xeon)."]}